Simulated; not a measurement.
{"formula": "FeSnRuO6", "space_group": "P4_2nm", "property": "band gap", "method": {"name": "HSE06, without phonons or spin–orbit coupling", "program": "dft", "known_error": "In our tests on 44 magnetic insulators of 3d metals, HSE06 missed the measured gap, mostly an edge of absorption, by 0.7 eV on average, and was usually too wide."}, "notes": ["The least direct gap is taken within one spin.", "HSE06 with spin–orbit coupling isn't set up here for magnets.", "Spin–orbit coupling, which is left out, may change this gap.", "An atomic sphere holds only a third to three quarters of a 4d or 5d ion's spin.", "The remaining notes are on the crystal's structure and ground state.", "The magnetic orders were compared without spin–orbit coupling, which is strong on Ru, and can change which is lowest.", "r²SCAN+U can choose the wrong magnetic order, or give one to a crystal that really has none."], "caution": "Some of these results are doubtful; see the notes after them.", "structure": {"cell": {"a": 4.638, "c": 9.278}, "sites": [["Fe", "2a", 0, 0, 0], ["Sn", "2a", 0, 0, 0.3307], ["Ru", "2a", 0, 0, 0.665], ["O", "4c", 0.1881, 0.1881, 0.8281], ["O", "4c", 0.1941, 0.1941, 0.506], ["O", "4c", 0.2028, 0.2028, 0.1628]], "relaxed_in": "r²SCAN+U (U = 2.5 eV on Fe)", "starting_structure": "a calculated one from the Alexandria database"}, "values": {"band_gap_eV": 1.29, "gap_type": "between opposite spins", "valence_top_at": "A", "conduction_bottom_at": "Γ", "least_direct_gap_eV": 1.57, "least_direct_gap_at": "Γ", "band_gap_with_spin_orbit_eV": null, "sizes_of_the_largest_moments_within_atomic_spheres_μB": {"Fe": 4.04, "Ru": 1.65}}, "ground_state": {"method": "r²SCAN+U", "program": "dft", "energy_above_hull_meV_per_atom": 35, "band_gap_eV": 0.0, "band_gap_with_spin_orbit_eV": 0.0, "magnetic_order": "ferrimagnetic"}, "notes_on_the_results": {"notes": ["The valence top is in the minority spin, and the conduction bottom in the other.", "HSE06 can hold up moments and open a false gap in a compound of a 4d or 5d metal that is really a metal, as many ruthenates and molybdates are.", "The structure was relaxed as a metal's, since r²SCAN+U leaves it no gap.", "The remaining notes are on the crystal's structure and ground state.", "The crystal comes out as a metal with its U, which suits insulators: a U favours moments, and an order of charges or orbitals that would open a gap can be missed."]}, "run_times": {"this_property": ["HSE06 single point (18 atoms, 64 k-points, spin-polarised): 48 s on 16 vCPUs (AMD EPYC).", "HSE06 single point with band energies (18 atoms, 64 k-points, bands at 3 k-points, spin-polarised): 1.7 min on 16 vCPUs (AMD EPYC).", "Together these used 40 vCPU-minutes."]}}